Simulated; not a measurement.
{"formula": "LiCdPO4", "space_group": "Pna2_1", "property": "lattice thermal conductivity", "of": {"temperature_K": 600}, "method": {"name": "the phonons' Boltzmann equation with three-phonon, four-phonon and isotope scattering, and wave-like tunnelling between branches, on forces from r²SCAN", "program": "The DFT code, phono3py 4.13 and FourPhonon 1.3, with our own scripts for the force constants", "known_error": "In our tests near 300 K, some in PBEsol, crystals that were too anharmonic for this method or had imaginary modes came out at 0.3 to 4 times the measured value."}, "notes": ["An element's sites are numbered in the order in which the structure lists them.", "Wavevectors q are in the reciprocal axes of the conventional cell.", "The remaining notes are on the crystal's structure and ground state.", "The gap in r²SCAN is typically 20 to 30% too narrow, by our tests."], "caution": "Some of these results are doubtful; see the notes after them.", "values": {"conductivity_W_per_m_K": null}, "structure": {"cell": {"a": 10.711, "b": 4.8, "c": 6.305}, "sites": [["Li", "4a", 0.0066, 0.0278, 0], ["Cd", "4a", 0.2166, 0.5489, 0.2638], ["P", "4a", 0.0874, 0.6082, 0.7682], ["O", "4a", 0.0462, 0.2706, 0.2658], ["O", "4a", 0.0917, 0.291, 0.7742], ["O", "4a", 0.1541, 0.7445, 0.9621], ["O", "4a", 0.1542, 0.7349, 0.5707]], "relaxed_in": "r²SCAN", "starting_structure": "a measured one from the Crystallography Open Database"}, "ground_state": {"method": "r²SCAN", "program": "dft", "energy_above_hull_meV_per_atom": 0, "magnetic_order": "none"}, "notes_on_the_results": {"notes": ["The conductivity isn't settled, since at 600 K the calculated widths of its phonons are on average 25.3% of their frequencies, counting none as over 100%, and we trust this perturbation theory only up to 8%. Without four-phonon scattering, whose calculated rates are unsure once they are so high, the mean width would be 15.5%. The fitted force constants give no imaginary phonon.", "The solution itself came to 1.02 W/(m K), as a mean over directions. That and the figures below may be far off, and count as no values. In our tests, crystals that were too anharmonic mostly came out at 0.4 to 0.9 times their measured conductivities, but CuI at 4 times. The force constants were fitted to the forces in 70 randomly displaced supercells, with Born charges found by perturbation theory with r²SCAN.", "By direction, the solution came to 0.90 W/(m K) along a, 0.98 along b and 1.18 along c.", "The heat capacity is 3.17 MJ/(m³ K). In displacements as large as classical thermal motion's, the cubic forces are 21% of the harmonic ones. The strongest bonds set that figure, which says little of a loosely held atom. Over all the modes, most of which carry little heat, the phonons' widths are on average 25.3% of their frequencies, and would be 15.5% without four-phonon scattering. Four-phonon collisions make 35% of the scattering of those that carry the heat.", "Half of the heat is carried by phonons below 50 cm⁻¹, and nine tenths below 1025, in a spectrum that reaches 1154 and whose widest gap runs from 634 to 930. Half is carried by free paths of over 2.9 nm, in modes that hold 0.63% of the heat capacity. Half is carried by phonons that are faster than 2.4 km/s, and half by those that live longer than 1.1 ps. These medians follow whichever modes still carry the heat, so more scattering can raise them.", "By frequency, in steps of 200 cm⁻¹ from zero, the shares of the heat are 75, 3, 2, 1, 4 and 14%. By branch, counted from the lowest at each wavevector, the first 6 carry 25, 23, 16, 3, 2 and 1%, and the other 78 together 30%.", "These are the 8 modes with the largest shares of the heat on this mesh of 189 wavevectors, each with its number of equivalent wavevectors, its frequency, speed and lifetime, and their joint share: branch 3 at q = (0, 0, 1/7), ×2, 45 cm⁻¹, 5.6 km/s, 4.9 ps, 7.7%; branch 2 at q = (0, 0, 1/7), ×2, 21 cm⁻¹, 2.8 km/s, 14 ps, 5.6%; branch 1 at q = (1/3, 0, 0), ×2, 28 cm⁻¹, 2.6 km/s, 7.0 ps, 3.8%; branch 1 at q = (0, 0, 1/7), ×2, 19 cm⁻¹, 2.6 km/s, 8.1 ps, 2.8%; branch 2 at q = (0, 1/9, 1/7), ×4, 34 cm⁻¹, 3.0 km/s, 3.2 ps, 2.8%; branch 1 at q = (1/3, 0, 1/7), ×4, 34 cm⁻¹, 2.4 km/s, 4.1 ps, 2.8%; branch 1 at q = (1/3, 1/9, 0), ×4, 33 cm⁻¹, 2.4 km/s, 4.0 ps, 2.6%; branch 1 at q = (0, 1/9, 0), ×2, 20 cm⁻¹, 2.5 km/s, 7.8 ps, 2.6%. The modes nearest Γ also stand for the longer waves that the mesh misses, so their shares, and those of the lowest frequencies, depend on the mesh. The four-phonon rates are sampled at random, so the lifetime and share of a mode that is scattered mostly that way can be far off.", "It would be 29% higher without four-phonon scattering, the same with one isotope of each element, and the same by relaxation times, which treat every collision as resisting the flow. Tunnelling between modes gives 61% of it, or 0.62 W/(m K), which is left out of the shares of the heat above. Our own correction for the longest sound waves, which phono3py's mesh samples poorly, gives 6% of the conductivity. In grains of 100 nm, whose walls scatter every phonon, it is 0.99 W/(m K), or 97% as much. That includes 0.62 W/(m K) of tunnelling, which was calculated again with the walls' scattering added to the modes' widths. Of the heat in those grains, tunnelling aside, half is carried below 55 cm⁻¹ and nine tenths below 1031, and the lowest three branches carry 60%. With tunnelling, the conductivity within such a grain is 0.88 W/(m K) along a, 0.96 along b and 1.12 along c. Tunnelling isn't calculated again for the mean values without four-phonon scattering and with one isotope of each element, but is held at 0.62 W/(m K).", "By the fitted force constants, the lowest optical mode at Γ is 66 cm⁻¹, with 54% of its kinetic energy on Cd, 26% on O (11% on O3 and 10% on O2) and 10% on Li; and the lowest mode of the waves that double the cell, at q = (1/2, 0, 0), is 41 cm⁻¹, moving the atoms mostly along c, with 53% of its kinetic energy on Cd, 30% on O and 15% on P. A mode can be low because its atoms are heavy, so these shares needn't show which atom is held most loosely.", "At 600 K its phonons are strongly damped. Heat then also shifts their frequencies, which is left out, and can change the value by a third or more.", "A separate calculation of its harmonic spectrum, by frozen waves, found no imaginary mode at its own wavevectors."]}, "run_times": {"this_property": ["Drawing of randomly displaced supercells: 3 s on 4 vCPUs (AMD EPYC).", "r²SCAN single point, 70 runs: from 6 s (84 atoms, 4 k-points) to 74 s (140 atoms, 6 k-points) on 16 vCPUs, summing to 24 min.", "r²SCAN single point, 4 runs (84 atoms, 3 k-points): 34 to 46 s each on 4 vCPUs (Intel Xeon), summing to 2.9 min.", "r²SCAN DFPT permittivity and Born charges with their ground state (28 atoms, 36 k-points, further k-points of its own for the field's response): 15 s on 16 vCPUs (AMD EPYC).", "phono3py and FourPhonon, phonon Boltzmann transport with three-phonon scattering and randomly sampled four-phonon processes, after a fit of force constants to given forces (28 atoms, 189 three-phonon q-points): 8.0 min on 16 vCPUs (Intel Xeon).", "Together these used 8.9 vCPU-hours."]}}